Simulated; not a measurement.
{"formula": "Ca2Pd2Ag", "space_group": "Immm", "property": "Raman spectrum", "method": {"name": "harmonic modes at Γ, from force constants by perturbation theory in r²SCAN", "program": "The DFT code, with our own scripts for the modes and their symmetries", "known_error": "In our tests on 8 metals, half of 23 measured Raman lines were met within 2.1%, but three were 13 to 15% off."}, "notes": ["The lines' areas aren't calculated.", "The k-points can move a metal's low modes far: in our tests a denser mesh raised one by half in one metal, and made a large imaginary one real in another."], "caution": "Some of these results are doubtful; see the notes after them.", "structure": {"cell": {"a": 4.475, "b": 5.787, "c": 8.421}, "sites": [["Ca", "4i", 0, 0, 0.2975], ["Pd", "4g", 0, 0.2689, 0], ["Ag", "2b", 0, 0.5, 0.5]], "relaxed_in": "r²SCAN", "starting_structure": "a calculated one from the Materials Project"}, "values": {"lines_allowed_by_symmetry": 6, "strongest_line_cm-1": null, "strongest_line_percent_of_area": null, "strongest_line_efficiency_1e-9_per_cm_per_sr": null, "total_efficiency_1e-9_per_cm_per_sr": null, "lines": [{"frequency_cm-1": 97, "symmetry": "B3g", "kinetic_energy_and_motion": "Pd 97%"}, {"frequency_cm-1": 119, "symmetry": "B1g", "kinetic_energy_and_motion": "Pd 100%"}, {"frequency_cm-1": 147, "symmetry": "Ag", "kinetic_energy_and_motion": "Pd 84%, Ca 16%"}, {"frequency_cm-1": 165, "symmetry": "B2g", "kinetic_energy_and_motion": "Ca 100%"}, {"frequency_cm-1": 174, "symmetry": "B3g", "kinetic_energy_and_motion": "Ca 97%"}, {"frequency_cm-1": 216, "symmetry": "Ag", "kinetic_energy_and_motion": "Ca 84%, Pd 16%"}], "optical_modes_by_where_symmetry_allows_them": {"Raman": "2Ag + B1g + B2g + 2B3g", "infrared": "2B1u + 2B2u + 2B3u"}}, "ground_state": {"method": "r²SCAN", "program": "dft", "energy_above_hull_meV_per_atom": 0, "magnetic_order": "none"}, "notes_on_the_results": {"notes": ["In r²SCAN the crystal has no gap, so any laser would be in resonance.", "A separate calculation of its harmonic spectrum, by frozen waves, found no imaginary mode at its own wavevectors."]}, "run_times": {"this_property": ["r²SCAN DFPT Γ-point phonons with their ground state (5 atoms, 864 k-points): 6.2 min on 16 vCPUs (AMD EPYC)."]}}